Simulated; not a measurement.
{"formula": "Nb2OF8", "space_group": "P2/c", "property": "point defect", "of": {"defect": "Mo on Nb's site", "site": ["Nb", "4g", 0.036, 0.0937, 0.1538]}, "method": {"name": "r²SCAN+rVV10 supercell at one k-point, searched from several starting structures in PBEsol, corrected for its size, and set against HSE06's band edges", "program": "VASP 6.6.1, with our DFT code for the band edges and the permittivity, and pydefect 0.10.1 for the correction"}, "notes": ["Charges from +1 to −1 were calculated, in a supercell of 88 atoms whose images lie 9.9 Å apart. There, at one mean-value k-point, away from Γ, VASP relaxed eleven defect structures with PBEsol, and then, with r²SCAN+rVV10, the best at each charge that the defect held. A relaxation stops, often at its first step in the second functional, once it is predicted to gain under 4 meV more in the first or 8 meV in the second, and that gain is counted. One that runs out of steps may have up to 50 meV left. The size correction (after Kumagai and Oba) uses a static permittivity of 5.1 to 8.0 by axis. Of two sites it is on the one that is lowest at a charge of +1, by 0.15 eV in PBEsol. Its other charges were started only there, and on another site its levels may differ.", "Only the nearest neighbours are listed, so longer bonds may be left out.", "The remaining notes are on the crystal's structure and ground state.", "In a wide-gap oxide of Ti, V, Nb, Ta, Mo or W, the gap in r²SCAN+rVV10 is typically 0 to 15% below the measured edge of absorption, by our tests."], "caution": "Some of these results are doubtful; see the notes after them.", "structure": {"cell": {"a": 8.514, "b": 4.965, "c": 15.336, "beta": 105.94}, "sites": [["Nb", "4g", 0.036, 0.0937, 0.1538], ["Nb", "4g", 0.422, 0.2376, 0.6197], ["O", "4g", 0.2048, 0.06, 0.6277], ["F", "2e", 0, 0.8149, 0.25], ["F", "2f", 0.5, 0.9249, 0.25], ["F", "4g", 0.0197, 0.4261, 0.0987], ["F", "4g", 0.1374, 0.069, 0.9286], ["F", "4g", 0.1485, 0.2335, 0.2775], ["F", "4g", 0.3273, 0.3804, 0.5074], ["F", "4g", 0.3518, 0.5175, 0.682], ["F", "4g", 0.3656, 0.3508, 0.8595], ["F", "4g", 0.4642, 0.105, 0.081]], "relaxed_in": "r²SCAN+rVV10", "starting_structure": "a calculated one from the Materials Project"}, "values": {"stable_charges": null, "transition_levels": null}, "ground_state": {"method": "r²SCAN+rVV10", "program": "our DFT code", "energy_above_hull_meV_per_atom": 42, "magnetic_order": "none"}, "notes_on_the_results": {"notes": ["The band edges are HSE06's, by our DFT code, 6.4 eV apart. Aligned by the mean electrostatic potential, HSE06's valence-band top lies 0.87 eV below r²SCAN+rVV10's, and its conduction-band bottom 0.43 eV above r²SCAN+rVV10's, whose gap is 5.08 eV with the supercell's settings. Unless it is said below, a deep level stays put while those edges move, so its depth changes by that edge's shift.", "The defect's levels aren't settled, since at a charge of −1 a run didn't finish or didn't settle.", "The study goes on without counting those runs of the defect, so none of the numbers below is settled. That leaves no calculated state at a charge of −1, though one there may be stable. It may lie far lower, so any formation energy below may be far too high, and any charge beyond those that were calculated is a guess. As the Fermi level rises through the gap, the defect's charge goes from +1 to 0. (+1/0) lies 3.74 eV above the valence-band top and 2.64 eV below the conduction-band bottom. A missing state could only deepen the donor level.", "At a charge of +1, it has 1 O at 1.67 Å and 4 F at 1.80 to 2.00 Å, where Nb had 1 O at 1.77 Å and 4 F at 1.84 to 2.11 Å. At a charge of 0, with one unpaired electron and 81% of the atoms' spin on one Mo, it has 1 O at 1.70 Å and 4 F at 1.85 to 2.06 Å, where Nb had 1 O at 1.77 Å and 4 F at 1.84 to 2.11 Å.", "Formation energy, not settled: −0.86 eV with the Fermi level in mid-gap (−4.05 eV at the valence-band top and −0.31 eV at the conduction-band bottom), under the conditions of growth that favour the defect most, with chemical potentials, counted from the elements at 0 K, of −1.88 eV for Mo and −5.14 eV for Nb, in equilibrium with solid NbF₅ from the Materials Project, solid NbOF₃ from our own calculations and solid MoO₂F (structure by analogy). Where the energy is below zero, the defect would form until it had moved the Fermi level. These energies put the crystal 42 meV per atom above its competing phases of other formulas, so it is taken as level with them, which narrows the chemical potentials' range or fixes them.", "At a charge of 0 the defect can capture a hole from the valence-band top, which frees 3.74 eV. Its luminescence isn't settled, since its levels aren't, so these numbers are only for information. The atoms then move, by 2.8 amu^½ Å in mass-weighted distance, and give 1.17 eV to phonons, so the emission peaks at 2.56 eV. Of that relaxation, 0.36 eV is the correction for the cell's size, mostly for the ions' polarisation beyond it. The motion and its forces are only those within the cell. By the forces that set off that motion, the phonons' mean energy is 65 meV, and so the Huang–Rhys factor is 18. That makes the band 0.65 eV wide at half its height in the cold, and 0.71 eV at 300 K. The two states' parabolas cross 1.4 eV up, which is the classical barrier to capture without light. Any error in HSE06's gap passes into these energies.", "At a charge of +1 and −1 at least one starting structure didn't settle, or rearranged the whole cell, and is left out. Where Mo has a partly filled d or f shell, its levels are less sure, since r²SCAN misplaces such a shell.", "The remaining notes are on the crystal's structure and ground state.", "The crystal's relaxation moved far from the starting structure."], "on_the_method": {"known_error": "Twenty donors' levels were 0.15 eV from measured ones on average, but the seven deeper than 0.1 eV were 0.4 off and the worst 1.4; formation energies were 0.5 eV off for Schottky and Frenkel pairs, nearly all in halides, and a like calculation of neutral oxygen vacancies was 0.8 eV off."}}, "run_times": {"this_property": ["Our DFT code, r²SCAN single point (44 atoms, 18 k-points): 27 s on 4 vCPUs (Intel Xeon 6975P-C).", "Our DFT code, r²SCAN single point (44 atoms, 64 k-points): 20 s on 16 vCPUs (AMD EPYC).", "Our DFT code, r²SCAN single point with band energies, 4 runs (44 atoms): from 12 s (18 k-points, bands at 11 k-points) to 29 s (18 k-points, bands at 60 k-points) on 16 vCPUs, summing to 83 s.", "Our DFT code, HSE06 single point with band energies (44 atoms, 8 k-points, bands at 2 k-points): 2.2 min on 16 vCPUs (AMD EPYC).", "Our DFT code, r²SCAN DFPT Γ-point phonons, permittivity and Born charges with their ground state (44 atoms, 18 k-points, further k-points of its own for the field's response): 3.5 min on 16 vCPUs (Intel Xeon).", "pydefect, finite-size charge corrections, 6 runs: 2 to 3 s each on 4 vCPUs (AMD EPYC), summing to 16 s.", "Its runs, timed or not, include those on the perfect crystal, and any on an element, but not those behind its hull of competing phases."]}}